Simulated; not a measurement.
{"formula": "Hf2MoAg", "space_group": "P4/mmm", "property": "Bader charges", "method": {"name": "r²SCAN, with Bader's analysis of the density", "program": "our DFT code", "known_error": "In our tests on over 100 crystals, our DFT code's and VASP's mean charges of an element differed by 0.01 e in the median, and by about 0.3 e at most, in perchlorates, where our DFT code's match a calculation with all the electrons."}, "notes": ["A Bader charge is not an oxidation state: in a salt it's usually smaller, and in an alloy it also counts how the atoms share the space.", "Our own script averages the atoms' charges, and gives any maximum of the density on a bond between two like atoms of a non-metal or metalloid to those atoms.", "Electrons between the atoms, as in an electride, count as an atom's unless the density has a maximum there.", "The values leave out spin–orbit coupling."], "structure": {"cell": {"a": 3.366, "c": 6.692}, "sites": [["Hf", "2g", 0, 0, 0.2297], ["Mo", "1c", 0.5, 0.5, 0], ["Ag", "1d", 0.5, 0.5, 0.5]], "relaxed_in": "r²SCAN", "starting_structure": "a calculated one from the Alexandria database"}, "values": {"mean_charges_e": {"Hf": 1.19, "Mo": -1.23, "Ag": -1.15}, "mean_basin_volumes_Å3": {"Hf": 15.6, "Mo": 21.8, "Ag": 22.9}}, "ground_state": {"method": "r²SCAN", "program": "our DFT code", "energy_above_hull_meV_per_atom": 33, "magnetic_order": "none"}, "run_times": {"this_property": ["Our DFT code, r²SCAN single point with Bader charges (4 atoms, 2,744 k-points): 27 s on 4 vCPUs (AMD EPYC)."]}}